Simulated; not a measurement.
{"formula": "RbCeTeSe", "space_group": "R3m", "property": "relaxed structure and formation energy", "method": {"name": "r²SCAN+rVV10", "program": "dft"}, "notes": ["A learned potential took the relaxation's first steps, and DFT finished it. No distortion of lower symmetry was looked for, except any that an order of spins or orbitals brings, so the crystal may be unstable against one.", "The values with spin–orbit coupling rest on a further run, with no atom moved and the spins started along c. All the others leave it out.", "The hull is built from a list of measured and predicted phases of these elements, in the same method. Most of those were relaxed by a learned potential and then loosely by DFT, which in a few left the potential's cell as it was.", "The formation energy is relative to bcc Rb, fcc Ce, trigonal Te and trigonal Se.", "Our list of phases has no other structure of this formula, so none was compared.", "r²SCAN leaves the 4f electron of trivalent Ce at the Fermi level, which can make an insulator a metal. A partly filled 4f shell has several states in r²SCAN, and a calculation can end in one that is up to 0.1 eV per atom above the lowest.", "Its gap is called direct or indirect in the zone of the magnetic cell, which is twice as large as the crystal's primitive cell and folds its bands.", "r²SCAN+rVV10 can choose the wrong magnetic order, or give one to a crystal that really has none.", "The moment on Ce is the spin alone, without the orbital moment, which opposes the spin and is usually larger."], "caution": "Some of these results are doubtful; see the notes after them.", "values": {"formation_energy_eV_per_atom": -1.83, "energy_above_hull_meV_per_atom": 11, "cohesive_energy_eV_per_atom": 4.43, "band_gap_eV": 0.99, "gap_is_direct": true, "least_direct_gap_eV": 0.99, "density_g_per_cm3": 4.96, "volume_Å3_per_atom": 36.16, "magnetic_order": "antiferromagnetic", "kind_of_order_is_decided_in_this_method": false, "net_moment_μB_per_formula_unit": 0.0, "formation_energy_with_spin_orbit_eV_per_atom": -1.825, "band_gap_with_spin_orbit_eV": 0.92, "dimensions_of_bonding": 3, "is_polar": true, "nearest_neighbours_Å": {"Ce–Se": 3.02, "Ce–Te": 3.2, "Rb–Se": 3.5}, "neighbours": {"Rb": "3 Se at 3.50 Å and 3 Te at 3.60 Å [RbSe₃Te₃ octahedron, angles 78 to 101°]", "Ce": "3 Se at 3.02 Å and 3 Te at 3.20 Å [CeSe₃Te₃ octahedron, angles 86 to 97°]", "Te": "3 Ce at 3.20 Å and 3 Rb at 3.60 Å", "Se": "3 Ce at 3.02 Å and 3 Rb at 3.50 Å"}, "lowest_mixture_of_other_formulas": [{"formula": "RbCeSe2", "space_group": "R-3m", "share_of_atoms": 0.5, "formation_energy_eV_per_atom": -2.017, "structure_is_from": "the Materials Project"}, {"formula": "RbCeTe2", "space_group": "R-3m", "share_of_atoms": 0.5, "formation_energy_eV_per_atom": -1.664, "structure_is_from": "the Materials Project"}], "energy_above_that_mixture_meV_per_atom": 11}, "structure": {"cell": {"a": 4.523, "c": 24.492}, "sites": [["Rb", "3a", 0, 0, 0], ["Ce", "3a", 0, 0, 0.49], ["Te", "3a", 0, 0, 0.2319], ["Se", "3a", 0, 0, 0.7616]], "relaxed_in": "r²SCAN+rVV10", "before_relaxation": {"source": "a calculated one from the Open Quantum Materials Database", "space_group": "R3m", "cell": {"a": 4.566, "c": 24.973}, "sites": [["Rb", "3a", 0, 0, 0], ["Ce", "3a", 0, 0, 0.4907], ["Te", "3a", 0, 0, 0.2327], ["Se", "3a", 0, 0, 0.7621]]}}, "notes_on_the_results": {"notes": ["The lowest orders that were compared lie within 1 meV per magnetic atom of each other, so in this method the crystal would order only below about 10 K, if at all, unless other pairs of spins couple more strongly.", "Through its 3 Te and 3 Se, Ce shares edges with 6 Ce. That count leaves out Rb.", "The magnetic order is undecided, since the lowest states are too close to rank with confidence.", "Beside the open 4f shell of trivalent Ce, the gap in r²SCAN+rVV10 usually opens at the 4f levels, and one of this size was typically a third of HSE06's in our tests."], "on_the_method": {"known_error": "On compounds with a large volume per atom in our tests, it missed measured formation enthalpies by 0.06 eV per atom and volumes by 1.7% on average. Its competing phases and elements may have used any of our builds. Put on one zero, their energies agreed within 0.13 meV per atom in nine of ten, but about one magnetic run in fifty ended in another state."}}, "run_times": {"relaxation_and_ground_state": ["The learned potential PET-MAD, first guess at the structure, which DFT may not use (4 atoms): 22 s on 4 vCPUs (AMD EPYC).", "r²SCAN+rVV10 single point, 5 runs (spin-polarised): from 38 s (4 atoms, 200 k-points, light settings) to 3.0 min (8 atoms, 98 k-points, light settings) on 4 vCPUs (Intel Xeon), summing to 6.4 min.", "r²SCAN+rVV10 single point, 2 runs (8 atoms, 100 k-points, spin-polarised, light settings): 11 to 13 s each on 16 vCPUs (AMD EPYC).", "r²SCAN+rVV10 relaxation, 3 runs (spin-polarised): from 20 s (4 atoms, 256 k-points, 2 steps) to 3.0 min (8 atoms, 128 k-points, 3 steps) on 16 vCPUs, summing to 4.3 min.", "r²SCAN+rVV10 single point (4 atoms, 196 k-points, light settings): 9 s on 4 vCPUs (Intel Xeon).", "r²SCAN+rVV10 single point with band energies, 3 runs (8 atoms, spin-polarised): from 40 s (48 k-points, bands at 14 k-points) to 1.9 min (128 k-points, bands at 137 k-points) on 16 vCPUs, summing to 4.2 min.", "r²SCAN+rVV10+SOC single point with band energies (8 atoms, 48 k-points, bands at 14 k-points): 2.7 min on 16 vCPUs (Intel Xeon).", "Together these used 3.6 vCPU-hours."]}}